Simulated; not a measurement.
{"formula": "CaMg2N2", "space_group": "P-3m1", "property": "lattice thermal conductivity", "of": {"temperature_K": 600}, "method": {"name": "the phonons' Boltzmann equation with three-phonon, four-phonon and isotope scattering, and wave-like tunnelling between branches, on forces from r²SCAN", "program": "The DFT code, phono3py 4.13 and FourPhonon 1.3, with our own scripts for the force constants", "known_error": "In our test of r²SCAN near 300 K on 44 crystals that are bonded in three dimensions, it lay typically 13% above single crystals' measured values and 50% above polycrystals', and one in ten was off by a factor of 2."}, "notes": ["The crystal is taken as perfectly ordered, and any mixing of its elements on one kind of site, as in a solid solution, would usually lower the conductivity, and greatly if their masses differ widely.", "The conductivity is a mean over directions, for the perfect lattice as it is at 0 K, whether or not that survives to this temperature.", "The force constants were fitted to the forces in 114 randomly displaced supercells, with Born charges found by perturbation theory with r²SCAN.", "The strongest bonds set the cubic forces' share, which says little of a loosely held atom.", "The carriers' medians are weighted by the heat that each mode carries, and that of the free path needn't be the product of the other two. These medians follow whichever modes still carry the heat, so more scattering can raise them.", "Branches are counted from the lowest at each wavevector.", "The phonons' mesh has 2,601 wavevectors, and a listed mode's share of the heat is that of all its equivalent wavevectors together. The modes nearest Γ also stand for the longer waves that the mesh misses, so their shares, and those of the lowest frequencies, depend on the mesh.", "Tunnelling between branches is in the conductivity, and is left out of the shares of the heat and of the medians.", "The grains' walls are taken to scatter every phonon. The values by axis within one grain have the bulk crystal's tunnelling.", "Wavevectors q are in the reciprocal axes of the conventional cell.", "The remaining notes are on the crystal's structure and ground state.", "The gap in r²SCAN is typically 20 to 30% too narrow, by our tests."], "structure": {"cell": {"a": 3.53, "c": 6.056}, "sites": [["Ca", "1a", 0, 0, 0], ["Mg", "2d", "1/3", "2/3", 0.3598], ["N", "2d", "1/3", "2/3", 0.7331]], "relaxed_in": "r²SCAN", "starting_structure": "a calculated one from the Materials Project"}, "values": {"conductivity_W_per_m_K": 7.3, "conductivity_by_axis_W_per_m_K": {"a": 7.8, "b": 7.8, "c": 6.2}, "isotopically_pure_conductivity_W_per_m_K": 7.4, "conductivity_in_100_nm_grains_W_per_m_K": 5.9, "conductivity_by_axis_within_one_100_nm_grain_W_per_m_K": {"a": 6.3, "b": 6.3, "c": 5.2}, "frequency_below_which_heat_is_carried_in_100_nm_grains_cm-1": {"50%": 162, "90%": 407}, "percent_of_heat_by_the_lowest_three_branches_in_100_nm_grains": 59, "lattice_thermal_diffusivity_mm2_per_s": 2.5, "isochoric_heat_capacity_MJ_per_m3_K": 2.97, "heat_carriers": {"median_free_path_nm": 9.6, "median_speed_km_per_s": 5.2, "median_lifetime_ps": 1.8, "percent_of_heat_capacity_that_carries_half_the_heat": 1.8}, "frequency_below_which_heat_is_carried_cm-1": {"50%": 139, "90%": 376}, "percent_of_heat_by_frequency_cm-1": {"0 to 50": 9, "50 to 100": 25, "100 to 150": 20, "150 to 200": 13, "200 to 250": 10, "250 to 300": 6, "300 to 350": 4, "350 to 400": 3, "400 to 450": 4, "450 to 500": 1, "over 500": 4}, "percent_of_heat_by_branch": {"1": 17, "2": 23, "3": 26, "4": 9, "5": 6, "6": 3, "7 to 15": 15}, "modes_that_carry_the_most_heat": [{"branch": 3, "at": "q = (1/17, 0, 0)", "equivalent_wavevectors": 6, "frequency_cm-1": 58, "speed_km_per_s": 9.2, "lifetime_ps": 21, "percent_of_heat": 7.0}, {"branch": 1, "at": "q = (1/17, 0, 0)", "equivalent_wavevectors": 6, "frequency_cm-1": 34, "speed_km_per_s": 5.5, "lifetime_ps": 29, "percent_of_heat": 3.5}, {"branch": 2, "at": "q = (1/17, 0, 1/9)", "equivalent_wavevectors": 6, "frequency_cm-1": 56, "speed_km_per_s": 6.2, "lifetime_ps": 16, "percent_of_heat": 2.1}, {"branch": 3, "at": "q = (0, 1/17, 1/9)", "equivalent_wavevectors": 6, "frequency_cm-1": 83, "speed_km_per_s": 9.3, "lifetime_ps": 6.2, "percent_of_heat": 1.8}, {"branch": 3, "at": "q = (1/17, 1/17, 1/9)", "equivalent_wavevectors": 12, "frequency_cm-1": 112, "speed_km_per_s": 8.8, "lifetime_ps": 3.6, "percent_of_heat": 1.5}, {"branch": 2, "at": "q = (1/17, 1/17, 1/9)", "equivalent_wavevectors": 12, "frequency_cm-1": 68, "speed_km_per_s": 6.2, "lifetime_ps": 6.7, "percent_of_heat": 1.4}, {"branch": 2, "at": "q = (1/17, 0, 0)", "equivalent_wavevectors": 6, "frequency_cm-1": 35, "speed_km_per_s": 5.8, "lifetime_ps": 10, "percent_of_heat": 1.3}, {"branch": 1, "at": "q = (1/17, 0, 1/9)", "equivalent_wavevectors": 6, "frequency_cm-1": 45, "speed_km_per_s": 5.4, "lifetime_ps": 13, "percent_of_heat": 1.2}], "heat_capacity_weighted_anharmonic_linewidth_percent_of_frequency": 3.6, "cubic_forces_at_classical_thermal_displacements_percent_of_harmonic": 21, "four_phonon_percent_of_heat_carrying_phonons_scattering": 13, "tunnelling_percent_of_conductivity": 7}, "ground_state": {"method": "r²SCAN", "program": "dft", "energy_above_hull_meV_per_atom": 0, "magnetic_order": "none"}, "notes_on_the_results": {"notes": ["The conductivity would be 15% higher without four-phonon scattering, and unchanged in the relaxation-time approximation.", "Our own correction for the longest sound waves, which phono3py's mesh samples poorly, gives 9% of the conductivity.", "Tunnelling isn't calculated again for the mean values without four-phonon scattering, with one isotope of each element and in grains, but is held at 0.50 W/(m K).", "By the fitted force constants, the lowest optical mode at Γ is 188 cm⁻¹, moving the atoms mostly perpendicular to c, with 66% of its kinetic energy on Ca, 22% on Mg and 12% on N; and the lowest mode of the waves that double the cell, at L, is 134 cm⁻¹, moving the atoms mostly perpendicular to c, with 59% of its kinetic energy on Ca and 31% on Mg.", "A separate calculation of its harmonic spectrum, by frozen waves, found no imaginary mode at its own wavevectors."]}, "run_times": {"this_property": ["Drawing of randomly displaced supercells: 1 s on 4 vCPUs (AMD EPYC).", "r²SCAN single point, 118 runs: from 4 s (20 atoms, 2×2×2 k-mesh) to 14 s (30 atoms, 18 k-points) on 4 vCPUs (AMD EPYC), summing to 15 min.", "r²SCAN DFPT permittivity and Born charges with their ground state (5 atoms, 288 k-points, further k-points of its own for the field's response): 12 s on 4 vCPUs (AMD EPYC).", "phono3py and FourPhonon, phonon Boltzmann transport with three-phonon scattering and randomly sampled four-phonon processes, after a fit of force constants to given forces (5 atoms, 2,601 three-phonon q-points): 3.5 min on 16 vCPUs (AMD EPYC).", "Together these used 1.9 vCPU-hours."]}}